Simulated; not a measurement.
{"formula": "Ba2MgSi2O7", "space_group": "P-42_1m", "property": "band gap", "method": {"name": "HSE06, without phonons or spin–orbit coupling, but for the values that name the coupling", "program": "dft"}, "notes": ["HSE06's band edges were sought on its k-mesh, at points where the ground state's bands lie at or near their edges, and where its own levels pointed to a narrower gap. So a place that symmetry doesn't fix is usually taken from those bands, and is only rough.", "Coordinates of k are in the reciprocal axes of the conventional cell."], "structure": {"cell": {"a": 8.213, "c": 5.424}, "sites": [["Ba", "4e", 0.1647, 0.6647, 0.4899], ["Mg", "2a", 0, 0, 0], ["Si", "4e", 0.3629, 0.8629, 0.0448], ["O", "2c", 0, 0.5, 0.8617], ["O", "4e", 0.3593, 0.8593, 0.7487], ["O", "8f", 0.0778, 0.1944, 0.8226]], "relaxed_in": "r²SCAN", "starting_structure": "a calculated one from the Materials Project"}, "values": {"band_gap_eV": 6.27, "gap_type": "indirect", "valence_top_at": "near k = (0.39, 0.06, 0.5)", "conduction_bottom_at": "Γ", "least_direct_gap_eV": 6.37, "least_direct_gap_at": "Γ", "band_gap_with_spin_orbit_eV": 6.27}, "measured": ["Measured on Ba2MgSi2O7 (phase not stated): band gap 7.44 eV (approximate, host of Eu-doped phosphor, photoluminescence excitation)."], "ground_state": {"method": "r²SCAN", "program": "dft", "energy_above_hull_meV_per_atom": 0, "band_gap_eV": 5.2, "magnetic_order": "none"}, "notes_on_the_results": {"notes": ["Spin–orbit coupling doesn't change the gap in r²SCAN on this structure, and so is taken not to change HSE06's."], "on_the_method": {"known_error": "In our tests on 19 crystals other than halides to which it gave over 6 eV, HSE06 missed the measured gap, mostly an edge of absorption, by 0.65 eV on average, and was usually too narrow."}}, "run_times": {"this_property": ["HSE06 single point with band energies (24 atoms, 16 k-points, bands at 1 k-point): 89 s on 16 vCPUs (Intel Xeon).", "r²SCAN+SOC single point with band energies (24 atoms, 24 k-points, with a search for the band edges): 13 min on 16 vCPUs (Intel Xeon).", "Together these used 4.0 vCPU-hours.", "Of these, the runs added for a study of the band edges with spin–orbit coupling used 3.6 vCPU-hours."]}}